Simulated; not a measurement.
{"formula": "Mg8CuAu2", "space_group": "C2/m", "property": "Mössbauer parameters", "of": {"nucleus": "197Au"}, "method": {"name": "r²SCAN", "program": "dft", "known_error": "Those of linear gold(I) were 11 to 38% too small, and those of square-planar gold(III) up to 1.9 mm/s off, most of all where the measured one is near zero."}, "notes": ["Spin–orbit coupling is left out, which can move the gradients at and beside Au. In our tests it moved some heavy elements' by next to nothing, and Bi's in Bi₂Se₃ by over half.", "Where the asymmetry is near 1, the signs and Vzz's axis say little.", "The line was fitted to shifts from −1.47 to +2.45 mm/s, so one outside that range may be further off."], "structure": {"cell": {"a": 15.345, "b": 4.592, "c": 6.511, "beta": 112.75}, "sites": [["Mg", "4i", 0.1014, 0, 0.4372], ["Mg", "4i", 0.1635, 0, 0.9358], ["Mg", "4i", 0.3085, 0, 0.7284], ["Mg", "4i", 0.4792, 0, 0.2211], ["Cu", "2a", 0, 0, 0], ["Au", "4i", 0.3212, 0, 0.3207]], "relaxed_in": "r²SCAN", "starting_structure": "a calculated one from the Alexandria database"}, "values": {"sites": {"Au": {"isomer_shift_mm_per_s": null, "quadrupole_splitting_mm_per_s": -0.95, "Vzz_1e21_V_per_m2": -8.06, "asymmetry": 0.86, "Vzz_axis": "along b"}}}, "ground_state": {"method": "r²SCAN", "program": "dft", "energy_above_hull_meV_per_atom": 49, "magnetic_order": "none"}, "notes_on_the_results": {"notes": ["The parameters are for atoms at rest. Velocities are for the γ ray of 77.3 keV. The splitting has the sign of eQVzz, for the ground level's tabulated quadrupole moment Q of +547 mb (Stone, IAEA, INDC(NDS)-0833, 2021).", "At Au the isomer shift comes out as +5.44 mm/s.", "At Au, a coarser mesh of k-points changes the quadrupole splitting by 0.10 mm/s.", "By Löwdin's projections in the DFT code, Au's d orbitals hold 9.82 electrons, and dxy + dx²−y² − (dxz + dyz)/2 − dz² is +0.01, with z along the axis of Vzz. These counts move charge from anions to cations, so they compare only between sites with like neighbours, and to about 0.03 electron. A positive imbalance makes Vzz more positive, but uneven p orbitals, which aren't counted, often outweigh it.", "The isomer shift is against a source in Pt, from the density at the nucleus by a straight line that is fitted to the measured shifts of 12 sites. It misses those by nearly a fifth of their range, so the shift isn't given as a value."]}, "run_times": {"this_property": ["r²SCAN single point with electric field gradients (11 atoms, 960 k-points): 2.4 min on 4 vCPUs (Intel Xeon).", "r²SCAN single point with electric field gradients on a coarser k-mesh as a check (11 atoms, 480 k-points): 59 s on 4 vCPUs (Intel Xeon).", "r²SCAN single point (11 atoms, 480 k-points): 18 s on 16 vCPUs (AMD EPYC).", "Together these used 18 vCPU-minutes."]}}